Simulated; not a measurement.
{"formula": "Rb4Mg3H10", "space_group": "Cmce", "property": "dielectric response", "method": {"name": "r²SCAN perturbation theory, at 0 K", "program": "dft", "known_error": "In our tests against measurements, in r²SCAN, electronic permittivities of main-group and closed-shell compounds were typically 4% too high (65 crystals), and static ones under 20 were 4% off (85, mostly measured at room temperature)."}, "notes": ["The indices and the reflectance, at normal incidence, hold well below the gap and above the vibrations, and the polarisability is by Clausius and Mossotti's relation. A single permittivity is a mean over directions, and the single index and the reflectance follow from the mean electronic permittivity. The principal indices are listed lowest first, and the birefringence is their spread.", "Tensors have x along a and y in the plane of a and b, and a Born tensor is that of the atom at its site's listed position, with a row for each direction of the field. An element's sites are numbered in the structure's order.", "The listed frequencies are harmonic, at Γ and transverse, with each degenerate set given once. Stability away from Γ wasn't calculated.", "The remaining notes are on the crystal's structure and ground state.", "The gap in r²SCAN is typically 20 to 30% too narrow, by our tests."], "structure": {"cell": {"a": 6.004, "b": 14.091, "c": 13.393}, "sites": [["Rb", "8f", 0, 0.04, 0.3611], ["Rb", "8f", 0, 0.243, 0.1042], ["Mg", "4a", 0, 0, 0], ["Mg", "8f", 0, 0.1239, 0.844], ["H", "8e", 0.25, 0.3856, 0.25], ["H", "8f", 0, 0.0252, 0.1447], ["H", "8f", 0, 0.2426, 0.3554], ["H", "16g", 0.2135, 0.0988, 0.9616]], "relaxed_in": "r²SCAN", "starting_structure": "a calculated one from the Materials Project"}, "values": {"static_permittivity": 8.27, "electronic_permittivity": 2.96, "ionic_permittivity": 5.31, "refractive_index": 1.72, "principal_refractive_indices": [1.712, 1.721, 1.728], "birefringence": 0.016, "reflectance_below_the_gap": 0.07, "electronic_polarisability_Å3_per_formula_unit": 26.7, "static_permittivity_tensor": [[7.29, 0, 0], [0, 6.75, 0], [0, 0, 10.8]], "electronic_permittivity_tensor": [[2.96, 0, 0], [0, 2.93, 0], [0, 0, 2.99]], "born_charges_e": [{"site": "Rb1", "mean": 1.05, "tensor": [[1.13, 0, 0], [0, 0.99, 0.06], [0, 0.07, 1.02]]}, {"site": "Rb2", "mean": 1.1, "tensor": [[1.07, 0, 0], [0, 1.16, 0.16], [0, 0.14, 1.09]]}, {"site": "Mg1", "mean": 1.47, "tensor": [[1.34, 0, 0], [0, 1.44, -0.24], [0, -0.27, 1.63]]}, {"site": "Mg2", "mean": 1.67, "tensor": [[1.68, 0, 0], [0, 1.56, -0.13], [0, -0.14, 1.76]]}, {"site": "H1", "mean": -0.93, "tensor": [[-1.09, 0, 0.25], [0, -0.71, 0], [0.25, 0, -1.0]]}, {"site": "H2", "mean": -0.91, "tensor": [[-0.77, 0, 0], [0, -0.95, 0], [0, 0.05, -1.0]]}, {"site": "H3", "mean": -0.93, "tensor": [[-0.87, 0, 0], [0, -1.06, 0.02], [0, 0.04, -0.86]]}, {"site": "H4", "mean": -0.89, "tensor": [[-0.91, -0.06, -0.04], [-0.06, -0.86, 0.08], [-0.07, 0.11, -0.91]]}], "infrared_active_frequencies_cm-1": [45, 52, 59, 73, 77, 82, 90, 117, 144, 155, 177, 181, 196, 197, 203, 384, 393, 442, 443, 448, 540, 608, 650, 692, 723, 755, 787, 791, 833, 848, 895, 998, 1026, 1047, 1058, 1140, 1159, 1160, 1206, 1216, 1382], "permittivity_that_each_adds": [0.0, 0.0, 0.56, 0.0, 0.0, 0.01, 0.04, 0.56, 0.31, 0.26, 0.07, 0.11, 0.14, 0.05, 0.01, 0.01, 0.01, 0.0, 0.65, 0.04, 0.43, 0.02, 0.46, 0.44, 0.46, 0.05, 0.06, 0.22, 0.02, 0.0, 0.12, 0.06, 0.05, 0.01, 0.01, 0.0, 0.01, 0.01, 0.03, 0.04, 0.01], "other_optical_frequencies_cm-1": [50, 52, 57, 59, 60, 69, 73, 80, 80, 81, 82, 84, 90, 91, 155, 182, 189, 193, 233, 235, 250, 270, 412, 427, 433, 470, 489, 511, 553, 566, 584, 596, 603, 608, 638, 698, 726, 728, 736, 762, 821, 850, 858, 876, 898, 968, 979, 980, 982, 1018, 1029, 1038, 1150, 1202, 1218, 1232, 1233, 1391], "highest_polar_longitudinal_frequency_cm-1": 1392}, "ground_state": {"method": "r²SCAN", "program": "dft", "energy_above_hull_meV_per_atom": 0, "magnetic_order": "none"}, "notes_on_the_results": {"notes": ["Of the 5.31 that the ions add to the mean permittivity, 0.65 comes from the vibration at 443 cm⁻¹ (kinetic energy 93% H), 0.56 from that at 59 cm⁻¹ (93% Rb) and 0.56 from that at 117 cm⁻¹ (65% Mg and 27% Rb). The polar vibrations' mean frequency, weighted by what each adds and taken over inverse squares, is 145 cm⁻¹.", "The lowest optical vibration's kinetic energy is 93% Rb, and the highest one's 99% H.", "The structure's symmetry forbids piezoelectricity."]}, "run_times": {"this_property": ["r²SCAN DFPT Γ-point phonons, permittivity and Born charges with their ground state (34 atoms, 16 k-points, further k-points of its own for the field's response): 1.7 min on 16 vCPUs (Intel Xeon)."]}}